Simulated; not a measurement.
{"formula": "Ba2Zn3In2", "space_group": "C2/m", "property": "plasma frequency and Fermi velocity", "method": {"name": "r²SCAN", "program": "The DFT code and BoltzTraP2 26.3.1", "known_error": "In our tests on 28 metals, its plasma frequencies missed the measured ones by 13% in the median and were mostly too high, most of all in the magnets Fe and FeSn, at 1.7 and 2.6 times the measured."}, "notes": ["BoltzTraP2 interpolated the bands from 2018 irreducible k-points. The sums over the Fermi surface are at 300 K, without spin–orbit coupling. The plasma frequency is Drude's, unscreened. All electrons are taken to have one mean free path λ, which isn't calculated. Correlations that make electrons heavier are left out."], "values": {"plasma_frequency_eV": 2.92, "rms_fermi_velocity_1e5_m_per_s": 3.54, "resistivity_times_mean_free_path_1e-16_ohm_m2": 23.3, "lowest_plasma_frequency_eV": 1.89, "highest_plasma_frequency_eV": 4.03, "resistivity_times_mean_free_path_along_best_axis_1e-16_ohm_m2": 13.4, "resistivity_times_mean_free_path_along_worst_axis_1e-16_ohm_m2": 45.8}, "structure": {"cell": {"a": 12.969, "b": 4.606, "c": 7.218, "beta": 105.34}, "sites": [["Ba", "4i", 0.3251, 0, 0.2764], ["Zn", "2a", 0, 0, 0], ["Zn", "4i", 0.0383, 0, 0.36], ["In", "4i", 0.4002, 0, 0.8133]], "relaxed_in": "r²SCAN", "starting_structure": "a calculated one from the Alexandria database"}, "ground_state": {"method": "r²SCAN", "program": "dft", "energy_above_hull_meV_per_atom": 92, "magnetic_order": "none"}, "notes_on_the_results": {"notes": ["The plasma frequency is 4.03 eV along b, 2.42 at 4° from the normal to the ab plane and 1.89 at 4° from a, with a root mean square of 2.92. On their own k-mesh, these sums have 0.77 states per eV and atom at the Fermi level.", "The resistivity times λ is 13.4 × 10⁻¹⁶ Ω m² along b, 31.2 at 2° from the normal to the ab plane and 45.8 at 2° from a, with a harmonic mean of 23.3."]}, "run_times": {"this_property": ["r²SCAN single point with band energies, 7 runs (7 atoms, 225 k-points): from 11 s (bands at 102 k-points) to 37 s (bands at 2,018 k-points) on 16 vCPUs, summing to 1.9 min.", "BoltzTraP2, band interpolation and Boltzmann transport, 4 runs (7 atoms, 4 bands): from 3 s (102 irreducible k-points) to 20 s (2,018 irreducible k-points) on 4 vCPUs (AMD EPYC), summing to 32 s.", "Together these used 33 vCPU-minutes."]}}